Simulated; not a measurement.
{"formula": "K3TeF", "space_group": "Pm-3m", "property": "relaxed structure and formation energy", "method": {"name": "r²SCAN+rVV10", "program": "dft"}, "notes": ["A learned potential took the relaxation's first steps, and DFT finished it. No distortion of lower symmetry was looked for, except any that an order of spins or orbitals brings, so the crystal may be unstable against one.", "The values with spin–orbit coupling rest on a further run, with no atom moved. All the others leave it out.", "The hull is built from a list of measured and predicted phases of these elements, in the same method. Most of those were relaxed by a learned potential and then loosely by DFT, which in a few left the potential's cell as it was.", "The formation energy is relative to bcc K, trigonal Te and F₂ molecules.", "Our list of phases has no other structure of this formula, so none was compared.", "The gap in r²SCAN+rVV10 is typically 20 to 30% too narrow, by our tests.", "With spin–orbit coupling a gap in r²SCAN+rVV10 is usually too narrow, so it needn't be nearer the real one than the gap without."], "values": {"formation_energy_eV_per_atom": -1.967, "energy_above_hull_meV_per_atom": 0, "cohesive_energy_eV_per_atom": 3.2, "band_gap_eV": 3.17, "gap_is_direct": true, "least_direct_gap_eV": 3.17, "density_g_per_cm3": 3.09, "volume_Å3_per_atom": 28.32, "magnetic_order": "none", "formation_energy_with_spin_orbit_eV_per_atom": -1.963, "band_gap_with_spin_orbit_eV": 2.95, "least_direct_gap_with_spin_orbit_eV": 2.95, "dimensions_of_bonding": 3, "is_polar": false, "nearest_neighbours_Å": {"K–F": 2.61, "K–Te": 3.69}, "neighbours": {"K": "2 F at 2.61 Å (180° apart), 8 K at 3.69 Å and 4 Te at 3.69 Å [KF₂Te₄ octahedron]", "Te": "12 K at 3.69 Å", "F": "6 K at 2.61 Å"}, "lowest_mixture_of_other_formulas": [{"formula": "K2Te", "space_group": "Fm-3m", "share_of_atoms": 0.6, "formation_energy_eV_per_atom": -1.205, "structure_is_from": "the Materials Project"}, {"formula": "KF", "space_group": "Fm-3m", "share_of_atoms": 0.4, "formation_energy_eV_per_atom": -2.967, "structure_is_from": "the Materials Project"}], "energy_above_that_mixture_meV_per_atom": -57}, "structure": {"cell": {"a": 5.212}, "sites": [["K", "3c", 0, 0.5, 0.5], ["Te", "1a", 0, 0, 0], ["F", "1b", 0.5, 0.5, 0.5]], "relaxed_in": "r²SCAN+rVV10", "before_relaxation": {"source": "a calculated one from the Open Quantum Materials Database", "space_group": "Pm-3m", "cell": {"a": 5.254}, "sites": [["K", "3c", 0, 0.5, 0.5], ["Te", "1a", 0, 0, 0], ["F", "1b", 0.5, 0.5, 0.5]]}}, "notes_on_the_results": {"notes": ["The relaxed crystal is itself among the listed phases, one from OQMD.", "No moments survive from a start with parallel spins.", "The band gap is direct, at Γ."], "on_the_method": {"known_error": "On compounds with a large volume per atom in our tests, it missed measured formation enthalpies by 0.06 eV per atom and volumes by 1.7% on average. Its competing phases and elements may have used any of our builds. Put on one zero, their energies agreed within 0.13 meV per atom in nine of ten, but about one magnetic run in fifty ended in another state."}}, "run_times": {"relaxation_and_ground_state": ["The learned potential PET-MAD, first guess at the structure, which DFT may not use (5 atoms): 8 s on 4 vCPUs (AMD EPYC).", "r²SCAN+rVV10 single point, 3 runs (5 atoms): from 2 s (54 k-points) to 3 s (256 k-points) on 4 vCPUs (AMD EPYC), summing to 8 s.", "r²SCAN+rVV10 relaxation (5 atoms, 54 k-points, 4 steps): 4 s on 4 vCPUs (AMD EPYC).", "r²SCAN+rVV10 single point with band energies, 2 runs (5 atoms, 54 k-points): 3 s (bands at 2 k-points) and 4 s (bands at 36 k-points) on 4 vCPUs (AMD EPYC).", "r²SCAN+rVV10+SOC single point with band energies (5 atoms, 54 k-points, bands at 7 k-points): 4 s on 4 vCPUs (AMD EPYC).", "r²SCAN+rVV10+SOC single point with band energies (5 atoms, 54 k-points, with a search for the band edges over many further k-points): 5 s on 16 vCPUs (AMD EPYC).", "Together these used 3.4 vCPU-minutes."]}}